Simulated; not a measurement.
{"film": "amorphous In–Ga–Zn oxide (In:Ga:Zn = 3:1:1)", "defect": "one added H", "series": "Added H atoms in amorphous In–Ga–Zn oxide (In:Ga:Zn = 3:1:1), from site to site", "method": "Plane-wave PAW DFT in our DFT code, at the one k-point (¼, ¼, ¼) and at the film's own fixed lattice. r²SCAN found the structures, with the middle of a smooth cutoff at 330 eV in the searches and then at 540 eV. HSE06, DD-PBE0 and HISS are single points at those structures, at 510 eV. DD-PBE0 has 1/ε∞ = 0.26 of exact exchange, by the film's calculated ε∞, and HISS is a double range-separated hybrid. An even number of electrons was relaxed without spin, and then tested for a lower magnetic state in r²SCAN, but in the hybrids only at saddles with a narrow gap. \"HSE06, relaxed\" is no single point, but has each structure converged again in HSE06. At each charge DFT relaxed starting structures about the site, and for a full shell that stayed there a learned potential proposed more. The lowest form at the site was taken, which needn't be the lowest in the cell. Where hops were searched, it then settled, step by step, into any lower minimum that it reaches with its electrons kept, either over less than 0.2 eV or, if that minimum is no hop away, by a way no higher than its lowest hop. Values are for the settled form unless they say otherwise. H was searched throughout one sphere, of radius 3.5 Å about an O, so its forms lie at different places. At +1 it's a hydroxyl. At −1 it was searched as H⁻ on metal, and separately as a hydroxyl beside two electrons that metals trap within 4.2 Å of the H, and a level takes the lower of those in each method unless it says otherwise. That second search mostly began by drawing two metals together as the O between them made way. It had no learned potential, hops or settling, so how fast its form arises is unknown, and charge 0 wasn't started from it. A hop moves an O or H by over 1.5 Å to another site, or changes what an H is bonded to. It keeps any trapped electrons at every minimum and saddle on its way, and in r²SCAN has a barrier back of at least 0.15 eV. Its barrier is r²SCAN's highest saddle over the start, with no zero-point energy or correction for images. Where it has several, those within 0.1 eV of that one were tested too, and some lower ones, as where its prefactor is large. Its rate adds the waiting time over any of them that lengthens the wait by a quarter or more in some method. An untested one may still be the slowest. A rate is along that one way, and counts no time in any minimum but the start. A hop's end may fall further. A single hop may be undone, so these aren't the activation energies of diffusion. Climbing-image nudged elastic bands (NEBs) ran towards the likeliest neighbouring minima. A saddle was sought at each hump, and any that converged was relaxed down both sides, until saddles, or NEBs with no hump, joined the two ends, or a few rounds had run. The lowest hops found are given, with each sort of end in turn. Rates are from harmonic transition-state theory with quantum modes and no thermal expansion, times Skodje and Truhlar's tunnelling factor for a parabolic barrier. A prefactor is one saddle's rate divided by exp(−barrier/kT), so it includes the zero-point energy, which the barrier leaves out. Every method's rate has r²SCAN's prefactor, in which any other mode within 15 cm⁻¹ of zero counts as 15. The modes are the whole cell's, at the lower cutoff. Structures and charges are r²SCAN's. In, Ga and Zn count as bonded to O within 2.65, 2.35 and 2.5 Å, and to H within 2.45, 2.2 and 2.25. A bond to O is broken or made if it passes that by 0.15 Å on both sides. Coordinates are in Å from the O, the vacant site, the H or the middle of two H.", "film's_making": "The film is modelled by 8 cubic, periodic and stoichiometric cells of 168 atoms, with no surface and no hydrogen of their own. A learned potential cooled each from a melt, at 10 K/ps from 1,900 to 700 K, at no pressure. r²SCAN relaxed the cells to zero pressure, though a cube keeps a shear stress of about 1 GPa, and aged them: it put a vacancy (neutral, and +2) or a proton at each O, or a hydride beside each metal atom, relaxed, undid that and relaxed again, and kept any form that was over 0.04 eV lower with no O–O or metal–metal bond. A wider search can still find lower ones. A sputtered or ALD film isn't made so, and its structure may differ.", "known_errors": "At 34 sites r²SCAN's search was repeated with twice the effort and another seed. Of their 50 lowest barriers, 37 stayed within 0.05 eV. The rest moved by a median of 24%, and three several-fold, mostly as the defect began in another form. At the full cutoff and with opposite finite differences, 12 hops' r²SCAN prefactors moved by 0.08 of a decade (root mean square; 20%), but the harmonic approximation itself wasn't tested. Converged again in cells eight times as large, in r²SCAN at the lower cutoff, 61 barriers moved by 0.10 eV (root mean square; 12% of their mean), and most where the defect rearranges the film widely. Nine more had saddles whose filled level lay over r²SCAN's conduction edge or within 0.3 eV of it, and at least four of those ionised. Even with their electrons kept at the defect, the nine fell by 25% on average (17% in HSE06 at those structures), and two by over 75%. At the same structures, 31 r²SCAN barriers differed in VASP by 0.05 eV (root mean square; 6%). Against the RPA at the same structures, 36 barriers of defects with H were on average 12% lower in r²SCAN, and 7 to 8% in HSE06 and DD-PBE0, while HISS's scattered by 12%. For 24 of bare vacancies, the root mean square difference was 5% in HSE06 and DD-PBE0, 10% in r²SCAN and 14% in HISS. ", "lab_check": "We found no measurement of single hops in a film, or of H⁻'s, so only H⁺'s long-range diffusion was tested. For H⁺ in crystalline In₂O₃, HSE06's diffusivity at 450 °C was 6 times the measured one, within our bar of 30 times, but its activation energy was 44% (0.21 eV) too high, which misses our bar of 25%. In amorphous InGaZnO₄, HSE06's diffusivity (a geometric mean of eight cells) was off from four measured ones by a factor of 12 (from the logarithms' root mean square), within the bar of 30, being about 12 times too low at 100 °C and 19 times too high at 400. Its activation energy was 54% (0.44 eV) over the slope through those four, which misses the bar of 25%, and the other methods' were 46 to 68% over. The search was widened after the first comparison, in which HSE06 had a factor of 14 and 61%. The four are from one study, by way of a later paper's figure, of films rich in H whose ratio we took to be 1:1:1, and don't lie on one line: deuterium's slope up to 200 °C is 0.89 eV, and H's from 300 °C is 1.29. In crystalline ZnO, where we set no bar as measured slopes disagree, HSE06's diffusivity at 300 °C was about 85 times two measured ones, which traps may lower. Models of films' anneals and transistors' drift that were built on like calculations have missed their tests against measurements.", "cell": {"atoms": "In42 Ga14 Zn14 O98", "side_Å": 12.91, "film's_density_g/cm³": 6.27}, "site": "cell 7, site 115, an O that was chosen at random, apart from its cell's others", "charges": [{"charge": "+1", "start": {"hydrogen_is": "a hydroxyl", "hydrogen": [{"nearest_O_Å": 0.972, "next_O_Å": 2.32, "between_those_O_Å": 2.85, "nearest_O's_metals": "In at 2.21 Å (6 O), In at 2.23 Å (6 O), In at 2.29 Å (6 O)", "Bader_charge_e": 0.58}]}, "search": "16 relaxations at neighbouring places, 32 NEBs and 31 saddles", "hops": [{"hop": "the proton moves to another O", "saddles_on_the_way": 2, "at_the_highest": "H turns on its O", "H_moves_Å": [3.12], "film's_change": {"furthest_move": "O by 0.98 Å", "move_over_0.5_Å": "6 O, 2 In and 1 Zn", "bonds_broken": "4 In–O, 1 Ga–O and 3 Zn–O", "bonds_made": "4 In–O, 1 Ga–O and 3 Zn–O"}, "saddle": {"its_unstable_mode_moves_most": "H", "hydrogen": [{"nearest_O_Å": 0.971, "next_O_Å": 2.1, "between_those_O_Å": 2.82, "nearest_O's_metals": "In at 2.14 Å (6 O), In at 2.22 Å (6 O), In at 2.32 Å (6 O)", "Bader_charge_e": 0.57}], "atoms_within_3.5_Å_of_the_moving_H_xyz": "H 0.00 0.00 0.00; O -0.32 0.81 -0.43; O -0.08 -0.56 2.03; Zn 1.07 -1.69 0.75; In -1.58 0.84 1.40; O 2.11 -0.71 -0.58; In 1.35 0.82 -1.76; O -0.46 -2.50 -0.17; O 0.00 2.25 2.17; O 0.23 -0.63 -3.11; In -0.61 -2.31 -2.17; In -1.19 2.82 -1.17; O -2.87 -0.94 1.41; O -2.64 2.19 0.16", "imaginary_wavenumber_cm⁻¹": 509}, "end": {"hydrogen_is": "a hydroxyl", "hydrogen": [{"nearest_O_Å": 1.024, "next_O_Å": 1.52, "between_those_O_Å": 2.54, "nearest_O's_metals": "Zn at 2.05 Å (5 O), In at 2.15 Å (5 O), In at 2.34 Å (5 O)", "Bader_charge_e": 0.6}]}, "end_over_the_start_eV": {"r²SCAN": 0.45, "HSE06": 0.45, "DD-PBE0": 0.45, "HISS": 0.51, "HSE06, relaxed": 0.45}, "barrier_eV": {"r²SCAN": 0.65, "HSE06": 0.73, "DD-PBE0": 0.74, "HISS": 0.79, "HSE06, relaxed": 0.74}, "barrier's_range_across_methods": {"eV": 0.14, "percent_of_their_mean": 19}, "zero-point_change_eV": -0.07, "rates": {"100 °C": {"prefactor_THz": 380.0, "log10_of_the_rate_per_second": {"r²SCAN": 5.8, "HSE06": 4.7, "DD-PBE0": 4.6, "HISS": 3.9, "HSE06, relaxed": 4.5}, "range_in_decades": 1.9, "H's_rate_over_D's": 1.7}, "250 °C": {"prefactor_THz": 290.0, "log10_of_the_rate_per_second": {"r²SCAN": 8.2, "HSE06": 7.4, "DD-PBE0": 7.4, "HISS": 6.8, "HSE06, relaxed": 7.3}, "range_in_decades": 1.4, "H's_rate_over_D's": 1.5}, "400 °C": {"prefactor_THz": 250.0, "log10_of_the_rate_per_second": {"r²SCAN": 9.5, "HSE06": 8.9, "DD-PBE0": 8.9, "HISS": 8.5, "HSE06, relaxed": 8.8}, "range_in_decades": 1.0, "H's_rate_over_D's": 1.5}}}, {"hop": "the proton moves to another O", "saddles_on_the_way": 2, "H_moves_Å": [4.36], "film's_change": {"furthest_move": "O by 0.98 Å", "move_over_0.5_Å": "5 O, 2 In and 2 Zn", "bonds_broken": "3 In–O, 1 Ga–O and 3 Zn–O", "bonds_made": "4 In–O, 1 Ga–O and 3 Zn–O"}, "saddle": {"its_unstable_mode_moves_most": "H", "hydrogen": [{"nearest_O_Å": 1.23, "next_O_Å": 1.25, "between_those_O_Å": 2.45, "nearest_O's_metals": "Zn at 2.12 Å (4 O), Zn at 2.18 Å (5 O), In at 2.23 Å (6 O), In at 2.33 Å (6 O)", "Bader_charge_e": 0.59}], "atoms_within_3.5_Å_of_the_moving_H_xyz": "H 0.00 0.00 0.00; O -0.14 -0.65 1.04; O -0.26 0.79 -0.93; In -1.84 0.73 0.61; Zn 0.90 -2.03 -0.18; O -0.23 2.11 1.47; O 1.96 -1.08 -1.48; Zn 0.82 0.65 2.51; In 1.12 0.52 -2.48; O -0.69 -2.77 -0.99; In 1.38 2.93 0.34; O -3.01 -1.12 0.61; In -1.64 -2.16 1.97; In -1.30 2.54 -1.93", "imaginary_wavenumber_cm⁻¹": 1176}, "end": {"hydrogen_is": "a hydroxyl", "hydrogen": [{"nearest_O_Å": 0.996, "next_O_Å": 1.74, "between_those_O_Å": 2.73, "nearest_O's_metals": "Zn at 2.08 Å (4 O), In at 2.17 Å (6 O), In at 2.24 Å (6 O)", "Bader_charge_e": 0.61}]}, "end_over_the_start_eV": {"r²SCAN": 0.07, "HSE06": 0.14, "DD-PBE0": 0.14, "HISS": 0.19, "HSE06, relaxed": 0.13}, "barrier_eV": {"r²SCAN": 0.96, "HSE06": 1.07, "DD-PBE0": 1.08, "HISS": 1.2, "HSE06, relaxed": 1.08}, "barrier's_range_across_methods": {"eV": 0.24, "percent_of_their_mean": 22}, "zero-point_change_eV": -0.16, "rates": {"100 °C": {"prefactor_THz": 9400.0, "log10_of_the_rate_per_second": {"r²SCAN": 2.9, "HSE06": 1.6, "DD-PBE0": 1.4, "HISS": -0.3, "HSE06, relaxed": 1.4}, "range_in_decades": 3.2, "H's_rate_over_D's": 6.8}, "250 °C": {"prefactor_THz": 1700.0, "log10_of_the_rate_per_second": {"r²SCAN": 5.9, "HSE06": 4.9, "DD-PBE0": 4.8, "HISS": 3.6, "HSE06, relaxed": 4.8}, "range_in_decades": 2.3, "H's_rate_over_D's": 3.5}, "400 °C": {"prefactor_THz": 760.0, "log10_of_the_rate_per_second": {"r²SCAN": 7.7, "HSE06": 6.9, "DD-PBE0": 6.8, "HISS": 5.9, "HSE06, relaxed": 6.8}, "range_in_decades": 1.8, "H's_rate_over_D's": 2.6}}}, {"hop": "the proton moves to another O", "saddles_on_the_way": 3, "at_the_highest": "H turns on its O", "H_moves_Å": [3.03], "film's_change": {"furthest_move": "O by 0.86 Å", "move_over_0.5_Å": "4 O and 1 Zn", "bonds_broken": "2 In–O and 2 Zn–O", "bonds_made": "1 Ga–O and 3 Zn–O"}, "saddle": {"its_unstable_mode_moves_most": "H", "hydrogen": [{"nearest_O_Å": 0.973, "next_O_Å": 1.86, "between_those_O_Å": 2.61, "nearest_O's_metals": "Ga at 1.83 Å (4 O), In at 2.31 Å (6 O), In at 2.37 Å (6 O)", "Bader_charge_e": 0.6}], "atoms_within_3.5_Å_of_the_moving_H_xyz": "H 0.00 0.00 0.00; O 0.66 -0.39 -0.60; O 0.09 0.46 1.80; O -1.91 0.84 -0.40; Ga -0.27 -1.81 -1.30; In 1.70 1.29 0.71; Ga -1.72 0.46 1.42; Zn -0.87 1.80 -1.75; O 0.70 2.63 -0.54; O -2.25 -1.36 1.17; O -1.94 -1.56 -1.91; In 1.97 -0.12 -2.49; O 2.81 -0.25 1.61; O 0.08 -3.29 -0.32; O 3.07 0.98 -0.99; O 0.53 1.45 -3.03; In 1.31 -0.81 3.07; O 0.61 -1.66 -2.94", "imaginary_wavenumber_cm⁻¹": 601}, "end": {"hydrogen_is": "a hydroxyl", "hydrogen": [{"nearest_O_Å": 1.01, "next_O_Å": 1.59, "between_those_O_Å": 2.58, "nearest_O's_metals": "Ga at 1.84 Å (4 O), In at 2.25 Å (6 O), In at 2.30 Å (5 O)", "Bader_charge_e": 0.61}]}, "end_over_the_start_eV": {"r²SCAN": 0.65, "HSE06": 0.73, "DD-PBE0": 0.74, "HISS": 0.87, "HSE06, relaxed": 0.68}, "barrier_eV": {"r²SCAN": 0.99, "HSE06": 1.08, "DD-PBE0": 1.09, "HISS": 1.22, "HSE06, relaxed": 1.09}, "barrier's_range_across_methods": {"eV": 0.23, "percent_of_their_mean": 21}, "zero-point_change_eV": -0.07, "rates": {"100 °C": {"prefactor_THz": 870.0, "log10_of_the_rate_per_second": {"r²SCAN": 1.6, "HSE06": 0.3, "DD-PBE0": 0.2, "HISS": -1.5, "HSE06, relaxed": 0.2}, "range_in_decades": 3.1, "H's_rate_over_D's": 1.6}, "250 °C": {"prefactor_THz": 670.0, "log10_of_the_rate_per_second": {"r²SCAN": 5.3, "HSE06": 4.4, "DD-PBE0": 4.3, "HISS": 3.1, "HSE06, relaxed": 4.3}, "range_in_decades": 2.2, "H's_rate_over_D's": 1.5}, "400 °C": {"prefactor_THz": 600.0, "log10_of_the_rate_per_second": {"r²SCAN": 7.4, "HSE06": 6.7, "DD-PBE0": 6.6, "HISS": 5.6, "HSE06, relaxed": 6.6}, "range_in_decades": 1.7, "H's_rate_over_D's": 1.4}}}]}, {"charge": "−1", "start": {"hydrogen_is": "H on metal", "hydrogen": [{"nearest_O_Å": 2.539, "its_metals": "Ga at 1.63 Å (4 O), In at 1.97 Å (5 O)", "Bader_charge_e": -0.46}]}, "search": "43 relaxations at neighbouring places, 17 NEBs and 26 saddles", "ionising": "It can give electrons to the conduction band, as it becomes a hydroxyl. In r²SCAN the lowest such way found has its top 1.37 eV over the start. That is only an upper bound, and has no rate, since the band lies well over its true edge at this k-point.", "hops": [{"hop": "H moves among the metals", "saddles_on_the_way": 1, "H_moves_Å": [1.77], "film's_change": {"furthest_move": "O by 1.65 Å", "move_over_0.5_Å": "1 O and 1 In", "bonds_broken": "3 In–O and 1 Zn–O", "bonds_made": "3 In–O and 1 Zn–O"}, "saddle": {"its_unstable_mode_moves_most": "H", "hydrogen": [{"nearest_O_Å": 2.484, "its_metals": "In at 1.76 Å (4 O)", "Bader_charge_e": -0.41}], "atoms_within_3.5_Å_of_the_moving_H_xyz": "H 0.00 0.00 0.00; In 1.02 0.31 1.41; Ga -1.76 1.68 -0.19; O -2.44 -0.12 -0.43; O -0.57 -1.80 1.74; In -1.42 -2.13 -0.22; O -0.21 2.57 0.31; O 0.36 1.07 -2.38; O 2.58 0.98 0.01; O -0.18 -2.04 -1.93; Ga -0.50 -0.47 -2.80; In 1.35 2.40 -1.01; O -0.30 0.75 3.12; O 2.33 -1.11 2.25", "imaginary_wavenumber_cm⁻¹": 124}, "end": {"hydrogen_is": "H on metal", "hydrogen": [{"nearest_O_Å": 2.448, "its_metals": "In at 1.90 Å (6 O), In at 2.08 Å (6 O)", "Bader_charge_e": -0.46}]}, "end_over_the_start_eV": {"r²SCAN": 0.59, "HSE06": 0.56, "DD-PBE0": 0.56, "HISS": 0.6}, "barrier_eV": {"r²SCAN": 0.78, "HSE06": 0.75, "DD-PBE0": 0.75, "HISS": 0.82}, "barrier's_range_across_methods": {"eV": 0.07, "percent_of_their_mean": 10}, "zero-point_change_eV": -0.03, "rates": {"100 °C": {"prefactor_THz": 8.4, "log10_of_the_rate_per_second": {"r²SCAN": 2.4, "HSE06": 2.8, "DD-PBE0": 2.8, "HISS": 1.8}, "range_in_decades": 1.0, "H's_rate_over_D's": 1.2}, "250 °C": {"prefactor_THz": 7.4, "log10_of_the_rate_per_second": {"r²SCAN": 5.3, "HSE06": 5.7, "DD-PBE0": 5.6, "HISS": 5.0}, "range_in_decades": 0.7, "H's_rate_over_D's": 1.1}, "400 °C": {"prefactor_THz": 7.0, "log10_of_the_rate_per_second": {"r²SCAN": 7.0, "HSE06": 7.2, "DD-PBE0": 7.2, "HISS": 6.7}, "range_in_decades": 0.6, "H's_rate_over_D's": 1.1}}}, {"hop": "H moves among the metals", "saddles_on_the_way": 1, "H_moves_Å": [4.65], "film's_change": {"furthest_move": "O by 1.91 Å", "move_over_0.5_Å": "2 O and 1 In", "bonds_broken": "3 In–O and 1 Zn–O", "bonds_made": "4 In–O and 1 Zn–O"}, "saddle": {"its_unstable_mode_moves_most": "O", "hydrogen": [{"nearest_O_Å": 2.085, "its_metals": "Ga at 1.64 Å (4 O), In at 2.19 Å (5 O)", "Bader_charge_e": -0.42}], "moving_O's_metals": "Ga at 2.08 Å (4 O), In at 2.15 Å (6 O), In at 2.15 Å (6 O), In at 2.49 Å (5 O)", "atoms_within_3.5_Å_of_the_moving_O_xyz": "O 0.00 0.00 0.00; Ga 0.56 1.82 0.84; In 1.00 -1.78 0.67; In -1.38 0.77 -1.47; H 0.49 0.70 2.03; In -1.52 -0.15 1.97; Ga 1.75 -0.07 -1.87; O 0.14 2.47 -0.90; O 0.17 0.17 -2.72; O -2.74 0.75 0.37; O 2.23 -1.65 -1.06; O -0.24 -2.76 -1.10; O -0.65 -2.07 2.05; O 2.73 1.41 -1.43; O 2.08 -1.05 2.48; O 2.32 2.21 1.29; O -2.54 -1.04 -2.13", "imaginary_wavenumber_cm⁻¹": 194}, "end": {"hydrogen_is": "H on metal", "hydrogen": [{"nearest_O_Å": 2.478, "its_metals": "In at 1.87 Å (5 O), In at 1.94 Å (4 O)", "Bader_charge_e": -0.43}]}, "end_over_the_start_eV": {"r²SCAN": -0.46, "HSE06": -0.59, "DD-PBE0": -0.6, "HISS": -0.73}, "barrier_eV": {"r²SCAN": 1.7, "HSE06": 1.61, "DD-PBE0": 1.62, "HISS": 1.69}, "barrier's_range_across_methods": {"eV": 0.09, "percent_of_their_mean": 5}, "zero-point_change_eV": -0.01, "rates": {"100 °C": {"prefactor_THz": 21.0, "log10_of_the_rate_per_second": {"HSE06": -8.4, "DD-PBE0": -8.5, "HISS": -9.5}, "range_in_decades": 1.1, "H's_rate_over_D's": 1.0}, "250 °C": {"prefactor_THz": 23.0, "log10_of_the_rate_per_second": {"HSE06": -2.1, "DD-PBE0": -2.2, "HISS": -2.9}, "range_in_decades": 0.8, "H's_rate_over_D's": 1.0}, "400 °C": {"prefactor_THz": 24.0, "log10_of_the_rate_per_second": {"HSE06": 1.3, "DD-PBE0": 1.3, "HISS": 0.7}, "range_in_decades": 0.6, "H's_rate_over_D's": 1.0}}, "notes": ["At the saddle, in r²SCAN, the highest filled level lies over the conduction edge or within 0.3 eV of it, so in a larger cell the band may take its electrons.", "At the saddle, a run in relaxed HSE06 failed."]}], "notes": ["The search ended while the defect was still finding lower forms, so few of this one's hops were tried.", "At the start, relaxing in HSE06 led to another structure, with a move of 0.6 Å, so that has no value."]}], "note_on_the_runs": "A run of rough relaxations has up to four, with the time of all and the steps of the longest.", "run_times": ["rough r²SCAN relaxations of a search, in our DFT code, 10 runs (169 atoms): 125 to 558 s each on 8 vCPUs (AMD EPYC).", "rough r²SCAN bands, with their saddles and descents, in our DFT code, 49 runs (169 atoms): 118 to 3,006 s each on 8 vCPUs (AMD EPYC, AMD EPYC 9755, Intel Xeon).", "r²SCAN saddle search and single point, in our DFT code, 6 runs (169 atoms): 326 to 596 s each on 8 vCPUs (AMD EPYC, AMD EPYC 9755).", "single points in HSE06, DD-PBE0, HISS, with the search for lower states, in our DFT code, 6 runs (169 atoms): 39 to 62 s each on one H200.", "HSE06 saddle search and single point, in our DFT code, 3 runs (169 atoms): 28 to 32 s each on one H200.", "r²SCAN relaxation and single point, in our DFT code, 5 runs (169 atoms): 255 to 309 s each on 8 vCPUs (AMD EPYC, AMD EPYC 9755).", "HSE06 relaxation and single point, in our DFT code, 3 runs (169 atoms): 27 to 31 s each on one H200.", "the whole cell's rough r²SCAN force constants, by finite differences, in our DFT code, 4 runs (169 atoms): 182 to 226 s each on one H200.", "rough r²SCAN relaxations of a search, in our DFT code, 6 runs (169 atoms): 441 to 1,257 s each on 4 vCPUs (AMD EPYC, AMD EPYC 9755, Intel Xeon).", "single points in HSE06, DD-PBE0, HISS, with the search for lower states, in our DFT code, 4 runs (169 atoms): 39 to 98 s each on one H100.", "HSE06 saddle search and single point, in our DFT code (169 atoms): 30 s on one H100.", "HSE06 relaxation and single point, in our DFT code, 2 runs (169 atoms): 22 to 23 s each on one H100.", "the whole cell's rough r²SCAN force constants, by finite differences, in our DFT code, 5 runs (169 atoms): 184 to 301 s each on one H100.", "single points in r²SCAN, HSE06, DD-PBE0, HISS, with the search for lower states, in our DFT code, 5 runs (169 atoms): 41 to 66 s each on one H100."]}